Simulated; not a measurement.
{"formula": "Sr3Pd2Sn4", "space_group": "C2/m", "property": "plasma frequency and Fermi velocity", "method": {"name": "r²SCAN", "program": "The DFT code and BoltzTraP2 26.3.1", "known_error": "In our tests on 28 metals, its plasma frequencies missed the measured ones by 13% in the median and were mostly too high, most of all in the magnets Fe and FeSn, at 1.7 and 2.6 times the measured."}, "notes": ["BoltzTraP2 interpolated the bands from 5351 irreducible k-points. The sums over the Fermi surface are at 300 K, without spin–orbit coupling. The plasma frequency is Drude's, unscreened. All electrons are taken to have one mean free path λ, which isn't calculated. Correlations that make electrons heavier are left out."], "structure": {"cell": {"a": 11.629, "b": 4.819, "c": 9.379, "beta": 111.91}, "sites": [["Sr", "2a", 0, 0, 0], ["Sr", "4i", 0.3217, 0, 0.3696], ["Pd", "4i", 0.4043, 0, 0.7315], ["Sn", "4i", 0.0216, 0, 0.35], ["Sn", "4i", 0.2598, 0, 0.9031]], "relaxed_in": "r²SCAN", "starting_structure": "a calculated one from the Alexandria database"}, "values": {"plasma_frequency_eV": 2.33, "rms_fermi_velocity_1e5_m_per_s": 4.68, "resistivity_times_mean_free_path_1e-16_ohm_m2": 45.3, "lowest_plasma_frequency_eV": 1.99, "highest_plasma_frequency_eV": 2.6, "resistivity_times_mean_free_path_along_best_axis_1e-16_ohm_m2": 37.6, "resistivity_times_mean_free_path_along_worst_axis_1e-16_ohm_m2": 61.0}, "ground_state": {"method": "r²SCAN", "program": "dft", "energy_above_hull_meV_per_atom": 37, "magnetic_order": "none"}, "notes_on_the_results": {"notes": ["The plasma frequency is 2.60 eV along b, 2.35 at 10° from the normal to the bc plane and 1.99 at 10° from c, with a root mean square of 2.33. On their own k-mesh, these sums have 0.26 states per eV and atom at the Fermi level.", "The resistivity times λ is 37.6 × 10⁻¹⁶ Ω m² along b, 43.1 at 8° from the normal to the bc plane and 61.0 at 8° from c, with a harmonic mean of 45.3."]}, "run_times": {"this_property": ["r²SCAN single point with band energies, 11 runs (9 atoms, 192 k-points): from 15 s (bands at 104 k-points) to 52 s (bands at 1,784 k-points) on 16 vCPUs, summing to 5.8 min.", "BoltzTraP2, band interpolation and Boltzmann transport, 4 runs (9 atoms, 4 bands): from 4 s (104 irreducible k-points) to 20 s (1,796 irreducible k-points) on 4 vCPUs (AMD EPYC), summing to 34 s.", "BoltzTraP2, band interpolation and Boltzmann transport (9 atoms, 4 bands, 5,351 irreducible k-points): 2.2 min on 32 vCPUs (AMD EPYC).", "Together these used 2.8 vCPU-hours."]}}